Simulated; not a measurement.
{"formula": "Ta3Mn8Al", "space_group": "P3m1", "property": "magnetic ground state among collinear orders", "method": {"name": "r²SCAN", "program": "dft", "known_error": "On metals of V to Ni other than oxides and halides in our tests, it told rightly whether a magnet has a net moment or is an antiferromagnet in 82 of 96, made strong magnets' net moments 14% too large on average, and gave moments to 13 of 22 that have no magnetic order. Its competing phases and elements may have used any of our builds. Put on one zero, their energies agreed within 0.13 meV per atom in nine of ten, but about one magnetic run in fifty ended in another state."}, "notes": ["The moments are spins alone, and a site's is that within a sphere whose radius is about 0.4 of its atom's shortest bond.", "A label such as Ta1 counts that element's sites, in the structure's order.", "The values with spin–orbit coupling rest on a further run, with no atom moved and the spins started along c. All the others leave it out.", "Plain r²SCAN's moments in the antiferromagnetic metals that we tested were about right where the measured ones are large, but 1 to 2 μB too high where those are about 2 μB or less. Plain r²SCAN also gives moments, small or large, to many metals that have no magnetic order."], "caution": "Some of these results are doubtful; see the notes after them.", "structure": {"cell": {"a": 4.894, "c": 7.92}, "sites": [["Ta", "1a", 0, 0, 0], ["Ta", "1a", 0, 0, 0.3695], ["Ta", "1b", "1/3", "2/3", 0.5085], ["Mn", "1c", "2/3", "1/3", 0.4262], ["Mn", "1c", "2/3", "1/3", 0.9301], ["Mn", "3d", 0.4944, 0.5056, 0.1796], ["Mn", "3d", 0.8374, 0.1626, 0.6822], ["Al", "1b", "1/3", "2/3", 0.8699]], "relaxed_in": "r²SCAN", "starting_structure": "a calculated one from the Materials Project"}, "values": {"magnetic_order": "antiferromagnetic", "kind_of_order_is_decided_in_this_method": true, "net_moment_μB_per_formula_unit": 0.0, "site_moments_μB": {"Ta1": [0.17, -0.17], "Ta2": [0.09, -0.09], "Ta3": [0.08, -0.08], "Mn1": [2.38, -2.38], "Mn2": [2.63, -2.63], "Mn3": [2.58, -2.58, 2.42, -2.42], "Mn4": [2.32, -2.32, 2.3, -2.3]}, "with_spin_orbit": {"sizes_of_spin_moments_μB": {"Ta": 0.11, "Mn": {"from": 2.29, "to": 2.62}}}, "without_it_on_the_same_k_points": {"sizes_of_spin_moments_μB": {"Ta": 0.12, "Mn": {"from": 2.3, "to": 2.63}}}, "list_of_orders": [{"order": "the ground state's order (spins opposed in 2/3 of the Mn3–Mn3 pairs at 2.36 Å, all of the Mn1–Mn3 pairs at 2.44 Å, all of the Mn2–Mn4 pairs at 2.44 Å and none of the Mn1–Mn4 pairs at 2.49 Å)", "energy_meV_per_magnetic_atom": -98}, {"order": "spins opposed in 2/3 of the Mn3–Mn3 pairs at 2.36 Å, all of the Mn1–Mn3 pairs at 2.44 Å, all of the Mn2–Mn4 pairs at 2.44 Å and all of the Mn1–Mn4 pairs at 2.49 Å", "energy_meV_per_magnetic_atom": -85}, {"order": "spins opposed in none of the Mn3–Mn3 pairs at 2.36 Å, all of the Mn1–Mn3 pairs at 2.44 Å, all of the Mn2–Mn4 pairs at 2.44 Å and none of the Mn1–Mn4 pairs at 2.49 Å", "energy_meV_per_magnetic_atom": -20}, {"order": "spins opposed in none of the Mn3–Mn3 pairs at 2.36 Å, none of the Mn1–Mn3 pairs at 2.44 Å, all of the Mn2–Mn4 pairs at 2.44 Å and none of the Mn1–Mn4 pairs at 2.49 Å", "energy_meV_per_magnetic_atom": 0}]}, "ground_state": {"method": "r²SCAN", "program": "dft", "energy_above_hull_meV_per_atom": 27}, "notes_on_the_results": {"notes": ["By their coarse meshes of k-points, the list's energies can be several meV off.", "Spins are opposed in 2/3 of the Mn3–Mn3 pairs at 2.36 Å and in 2/3 of the Mn4–Mn4 pairs at 2.39 Å.", "This is the lowest state found from 68 collinear starts. The list's distances and energies, per Mn, are from rougher runs with fewer k-points, on one structure close to the final one. With the two compared states relaxed and with the full k-points, this state lies 94 meV per Mn below the state that parallel spins led to. Some spins of a parallel start turned over by themselves, so there is no relaxed parallel state to compare with. The list leaves out further states, from −16.8 up.", "By our own fit to the orders' energies, the couplings compete. So a non-collinear order, which this search leaves out, is likely to be lower.", "In its magnetic order, a distortion strains the crystal by up to 1.0% and shifts atoms by up to 0.07 Å, which is averaged out in the structure that is given."]}}